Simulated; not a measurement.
{"material": "amorphous SiO₂/largely crystalline HfO₂ with an oxide layer of 50% Hg and 50% La", "family": "dipole layers between amorphous silica and largely crystalline hafnia", "design": {"dopant": "La", "codopant": "Hg", "share": 50}, "added_cations_1e14_per_cm2": {"Hg": 3.63, "La": 3.63}, "method": "Learned potentials made this structure. NEP89 quenched the two films, and PET-MAD relaxed them, and then, with every mass set to 25 u, melted the middle of the stack at 5000 K, held it at 3200 K for 4.5 ps, cooled it to 1400 K in 9 ps and then to 100 K, and relaxed it. r²SCAN at 500 eV (PAW, Γ point, dipole correction) then relaxed it for up to 12 steps, towards 0.12 eV/Å. Atoms tagged 0 stayed where the potentials put them, and those tagged 2 moved as one body. The undoped stacks' and crystalline oxides' values were calculated beforehand in the DFT code, with the same PAW files. A threshold shift is the vacuum step of a blank, which is the same stack with a layer of HfO₂, less this stack's.", "check_against_measurements": "This method missed its check: for six elements, differences between mean shifts were 0.32 V off, where 0.25 was allowed and predicting no change gives 0.44. That supports a large change's direction, and not its size. The other quantities are unchecked. No measured shift was compared for Hg.", "limits": "There is no silicon channel, gate metal or fixed charge, and the layer was put at the interface by hand. The potentials have no explicit long-range electrostatics. PET-MAD's energies favour large dipoles more than r²SCAN's do, so it probably exaggerates differences between layers. The slab's free faces can set its gap. The melt's height is fixed by an assumed volume for each oxide, which the added thickness mostly repeats.", "note": "This is one small glass. Its step scatters from glass to glass by 0.6 to 1.2 V, depending on the layer, so only the mean of many is a prediction. A state's shares are as the DFT code divides it among the atoms, and another division would give other shares.", "zero_of_the_shifts": "The blank only adds HfO₂ to HfO₂, which should shift nothing, yet its vacuum step lies 0.26 ± 0.05 V from that of the stack with no layer, for an unknown cause. So the zero of these shifts is unsure by about that much, and those from the blank were mostly more negative than the measured ones.", "left_out_of_the_mean_because": "the gap was under 0.2 eV", "r2SCAN": {"vacuum_step_hafnia_less_silica_eV": -1.034, "slab_gap_eV": 0.05, "highest_filled_state_shares": {"Si": 0.0, "O": 0.95, "Hf": 0.04, "Hg": 0.0, "La": 0.0}, "lowest_empty_state_shares": {"Si": 0.01, "O": 0.69, "Hf": 0.02, "Hg": 0.27, "La": 0.0}, "threshold_shift_V": -0.385, "largest_force_left_eV_per_angstrom": 0.543, "dopants": {"Hg": {"effective_coordination_number": 3.23, "oxygen_bond_angstrom": 2.243, "share_of_its_oxygens_on_Si": 0.83, "share_of_its_oxygens_on_Hf": 0.33}, "La": {"effective_coordination_number": 5.49, "oxygen_bond_angstrom": 2.423, "share_of_its_oxygens_on_Si": 0.77, "share_of_its_oxygens_on_Hf": 0.32}}, "Si_O_Si_bridges": 39, "oxygens_on_one_Si": 18, "O_O_bonds": 0}, "structure_from_the_learned_potentials": {"cell_angstrom": [10.5, 10.5, 29.0], "elements": "Si O O Si Si Si Si O O Si Si O Si O O O O O O Si O O Si O O O O Si O Si O Si O O O O O O Si O O O Si O Si O Si Si O Si O Si Si O O Si O O O O O O O Si O Si O O O O O O O O O Hf Hf Hf O O O Hf O Hf O Hf O Hf Hf Hf O O O Hf O O Hf Hf O O Hf Hf O O O Hf O O Hf O O Hf O O O O O Hf Hf O O Hf O O Hf O O Hf Hf O O O O O O O O O O O Hf O O O O O O O Hg Hg La La O La O O O O O La Hg Hg", "tags": "000110000011010101110110011001011111011101001111100011011110010010101010121212222212222122112112112121211122111211212122112212222111211211211122111111111111111111", "positions_angstrom": [[0.76, 0.581, 5.754], [4.452, 4.374, 7.92], [8.65, 3.185, 6.643], [9.892, 5.765, 15.088], [8.942, 4.692, 10.307], [4.683, 7.5, 6.454], [5.706, 1.906, 5.847], [0.191, 9.733, 6.461], [2.17, 0.05, 5.102], [8.631, 1.666, 6.054], [8.046, 7.337, 10.595], [3.629, 8.281, 10.279], [9.533, 9.768, 7.603], [5.209, 4.716, 16.766], [4.379, 6.017, 5.841], [9.652, 3.848, 11.476], [1.183, 1.844, 6.679], [1.158, 1.625, 9.882], [7.294, 4.493, 10.375], [5.7, 9.466, 13.828], [5.341, 3.475, 5.582], [5.729, 10.25, 9.204], [6.126, 5.454, 11.073], [3.704, 10.429, 7.357], [3.813, 7.754, 7.809], [6.371, 8.21, 14.631], [3.444, 6.755, 12.347], [9.352, 4.511, 7.247], [2.787, 3.875, 5.943], [10.012, 3.501, 13.021], [4.206, 8.718, 5.463], [4.974, 3.298, 15.991], [10.309, 9.987, 9.023], [9.276, 6.269, 10.596], [9.433, 2.065, 13.49], [7.207, 10.281, 18.229], [7.197, 1.58, 5.304], [8.376, 8.833, 10.899], [3.199, 4.368, 9.038], [6.942, 6.746, 11.673], [8.646, 0.603, 7.297], [3.174, 3.606, 10.528], [1.56, 3.396, 6.891], [2.054, 3.38, 8.436], [3.846, 7.03, 9.307], [0.49, 6.841, 14.56], [1.841, 0.17, 12.547], [2.644, 1.992, 10.382], [2.665, 5.889, 9.212], [7.62, 7.162, 7.602], [9.89, 1.242, 5.061], [4.726, 0.668, 8.387], [3.678, 8.257, 11.916], [1.114, 3.61, 13.239], [8.622, 8.436, 7.599], [10.431, 0.592, 10.243], [7.269, 7.042, 9.161], [3.816, 1.47, 9.437], [5.509, 4.756, 12.387], [9.582, 4.357, 8.843], [0.354, 4.46, 6.612], [0.471, 10.491, 11.677], [4.675, 0.869, 5.127], [4.265, 4.461, 6.296], [9.006, 1.274, 10.398], [3.661, 10.243, 5.732], [5.005, 6.004, 9.972], [8.454, 5.859, 7.018], [2.545, 9.232, 12.482], [5.608, 1.663, 7.464], [6.848, 0.012, 13.304], [6.298, 7.531, 6.715], [3.646, 3.216, 15.045], [6.526, 1.56, 23.937], [3.588, 6.165, 14.97], [5.088, 1.559, 22.411], [2.023, 6.771, 15.952], [10.344, 5.054, 22.407], [6.201, 10.308, 22.124], [8.971, 5.053, 23.875], [3.675, 6.814, 21.932], [10.338, 1.558, 22.408], [2.031, 0.264, 18.697], [5.086, 8.56, 22.417], [3.673, 10.312, 21.929], [7.674, 10.307, 23.509], [8.933, 3.298, 21.924], [3.392, 6.59, 19.753], [7.676, 6.806, 23.509], [7.677, 3.303, 23.507], [10.272, 6.95, 18.337], [1.806, 8.665, 16.647], [3.715, 8.564, 23.889], [0.853, 4.927, 18.632], [7.564, 5.183, 20.013], [8.926, 6.808, 21.924], [3.554, 10.158, 19.839], [6.113, 8.528, 18.675], [1.274, 8.559, 23.936], [9.995, 5.058, 20.242], [2.424, 6.808, 23.514], [8.479, 3.369, 19.849], [6.21, 3.307, 22.116], [10.128, 1.504, 20.262], [9.982, 10.241, 18.233], [0.56, 1.72, 18.415], [0.96, 3.306, 22.116], [6.532, 5.055, 23.937], [8.696, 10.298, 19.811], [6.261, 3.46, 14.972], [4.967, 1.974, 16.924], [2.426, 3.306, 23.51], [4.586, 10.152, 14.734], [1.836, 3.203, 18.261], [0.953, 6.808, 22.123], [4.9, 8.592, 20.312], [0.951, 10.309, 22.123], [8.793, 6.844, 19.772], [2.422, 10.31, 23.513], [8.967, 8.558, 23.879], [4.827, 6.98, 18.248], [6.062, 5.288, 18.587], [3.717, 1.559, 23.885], [3.682, 3.305, 21.928], [6.03, 1.405, 18.629], [6.202, 6.809, 22.125], [1.28, 5.056, 23.936], [10.338, 8.559, 22.409], [5.093, 5.056, 22.412], [7.576, 1.508, 20.051], [4.667, 10.048, 18.144], [10.114, 8.624, 20.285], [8.923, 10.309, 21.922], [4.894, 5.224, 20.193], [2.31, 6.21, 17.85], [6.527, 8.558, 23.939], [8.457, 6.4, 15.52], [7.346, 6.897, 18.189], [1.274, 1.562, 23.938], [4.79, 1.308, 20.173], [0.808, 8.719, 18.504], [2.048, 5.265, 20.154], [3.72, 5.057, 23.881], [8.967, 1.553, 23.882], [9.369, 4.646, 14.011], [5.108, 8.918, 12.38], [1.663, 0.551, 14.093], [2.359, 8.413, 19.753], [1.397, 3.141, 15.498], [8.624, 8.598, 15.268], [3.081, 0.3, 16.195], [7.141, 0.176, 10.887], [6.783, 3.31, 18.507], [6.124, 5.947, 14.673], [2.784, 1.358, 11.87], [0.783, 1.34, 16.436], [0.429, 5.125, 16.266], [7.592, 8.551, 20.087], [9.73, 3.336, 18.304], [3.198, 4.658, 12.995], [10.152, 0.061, 14.897], [7.371, 1.93, 14.152]]}, "structure_after_r2SCAN": {"cell_angstrom": [10.5, 10.5, 29.0], "elements": "Si O O Si Si Si Si O O Si Si O Si O O O O O O Si O O Si O O O O Si O Si O Si O O O O O O Si O O O Si O Si O Si Si O Si O Si Si O O Si O O O O O O O Si O Si O O O O O O O O O Hf Hf Hf O O O Hf O Hf O Hf O Hf Hf Hf O O O Hf O O Hf Hf O O Hf Hf O O O Hf O O Hf O O Hf O O O O O Hf Hf O O Hf O O Hf O O Hf Hf O O O O O O O O O O O Hf O O O O O O O Hg Hg La La O La O O O O O La Hg Hg", "tags": "000110000011010101110110011001011111011101001111100011011110010010101010121212222212222122112112112121211122111211212122112212222111211211211122111111111111111111", "positions_angstrom": [[0.76, 0.581, 5.754], [4.452, 4.374, 7.92], [8.65, 3.185, 6.643], [9.379, 6.131, 14.891], [8.936, 4.759, 10.278], [4.683, 7.5, 6.454], [5.706, 1.906, 5.847], [0.191, 9.733, 6.461], [2.17, 0.05, 5.102], [8.631, 1.666, 6.054], [7.965, 7.384, 10.6], [3.616, 8.248, 10.322], [9.533, 9.768, 7.603], [4.754, 5.255, 16.52], [4.379, 6.017, 5.841], [9.733, 3.96, 11.419], [1.183, 1.844, 6.679], [1.179, 1.588, 9.834], [7.291, 4.517, 10.384], [5.563, 9.934, 13.771], [5.341, 3.475, 5.582], [5.727, 10.21, 9.16], [6.079, 5.433, 11.054], [3.704, 10.429, 7.357], [3.813, 7.754, 7.809], [6.142, 8.667, 14.604], [4.126, 7.062, 12.604], [9.352, 4.511, 7.247], [2.787, 3.875, 5.943], [9.816, 3.739, 13.02], [4.206, 8.718, 5.463], [4.707, 3.796, 15.812], [10.294, 9.955, 9.023], [9.222, 6.346, 10.57], [9.045, 2.408, 13.455], [6.687, 10.771, 18.043], [7.197, 1.58, 5.304], [8.236, 8.885, 10.946], [3.196, 4.361, 9.034], [6.874, 6.738, 11.686], [8.646, 0.603, 7.297], [3.132, 3.595, 10.533], [1.56, 3.396, 6.891], [2.054, 3.38, 8.436], [3.842, 7.035, 9.297], [-0.193, 7.412, 14.434], [1.753, 0.117, 12.503], [2.642, 1.964, 10.382], [2.654, 5.885, 9.261], [7.62, 7.162, 7.602], [9.89, 1.242, 5.061], [4.726, 0.668, 8.387], [3.837, 8.47, 11.917], [0.901, 3.849, 13.4], [8.622, 8.436, 7.599], [10.421, 0.597, 10.191], [7.22, 7.068, 9.158], [3.862, 1.478, 9.474], [5.366, 4.704, 12.297], [9.582, 4.357, 8.843], [0.354, 4.46, 6.612], [0.411, 10.44, 11.611], [4.675, 0.869, 5.127], [4.265, 4.461, 6.296], [9.026, 1.335, 10.327], [3.661, 10.243, 5.732], [4.985, 5.998, 9.947], [8.454, 5.859, 7.018], [2.518, 9.186, 12.488], [5.608, 1.663, 7.464], [6.841, 0.395, 13.323], [6.298, 7.531, 6.715], [3.554, 3.674, 14.659], [5.965, 2.04, 23.729], [2.76, 6.408, 14.703], [4.527, 2.039, 22.203], [1.406, 7.212, 15.777], [9.783, 5.534, 22.199], [5.639, 10.788, 21.916], [8.41, 5.533, 23.667], [3.114, 7.294, 21.724], [9.777, 2.038, 22.2], [1.493, 0.76, 18.532], [4.525, 9.04, 22.209], [3.112, 10.792, 21.721], [7.112, 10.787, 23.301], [8.372, 3.779, 21.716], [2.869, 7.063, 19.53], [7.115, 7.286, 23.302], [7.116, 3.784, 23.299], [9.762, 7.431, 18.129], [1.332, 9.124, 16.504], [3.154, 9.044, 23.681], [0.265, 5.435, 18.403], [7.041, 5.669, 19.818], [8.365, 7.289, 21.717], [3.024, 10.629, 19.658], [5.59, 9.013, 18.489], [0.713, 9.039, 23.728], [9.468, 5.576, 20.029], [1.862, 7.289, 23.306], [7.944, 3.845, 19.646], [5.648, 3.787, 21.908], [9.591, 1.976, 20.024], [9.451, 10.762, 17.983], [0.011, 2.137, 18.17], [0.399, 3.786, 21.908], [5.971, 5.535, 23.729], [8.153, 10.791, 19.611], [6.179, 3.933, 15.056], [4.49, 2.494, 16.753], [1.864, 3.786, 23.302], [4.435, 10.694, 14.587], [1.361, 3.702, 17.881], [0.392, 7.288, 21.915], [4.347, 9.062, 20.105], [0.39, 10.79, 21.915], [8.249, 7.35, 19.572], [1.86, 10.79, 23.305], [8.406, 9.039, 23.672], [4.295, 7.471, 18.058], [5.553, 5.782, 18.375], [3.155, 2.039, 23.678], [3.121, 3.785, 21.72], [5.504, 1.896, 18.465], [5.64, 7.29, 21.918], [0.719, 5.536, 23.728], [9.776, 9.039, 22.201], [4.532, 5.536, 22.205], [7.031, 1.996, 19.877], [4.146, 10.527, 17.954], [9.566, 9.13, 20.053], [8.362, 10.789, 21.714], [4.347, 5.692, 19.967], [1.792, 6.662, 17.676], [5.966, 9.038, 23.732], [7.928, 6.694, 15.32], [6.835, 7.399, 17.995], [0.713, 2.042, 23.73], [4.231, 1.792, 19.97], [0.293, 9.22, 18.312], [1.504, 5.642, 19.925], [3.159, 5.538, 23.674], [8.406, 2.033, 23.674], [9.076, 5.009, 13.765], [5.094, 9.454, 12.254], [1.422, 0.499, 14.015], [1.825, 8.878, 19.546], [1.399, 3.731, 15.573], [8.398, 8.917, 15.276], [2.714, 0.644, 16.001], [7.109, 0.308, 10.808], [6.281, 3.797, 18.316], [5.757, 6.378, 14.272], [2.721, 1.303, 11.863], [0.357, 1.84, 16.172], [-0.077, 5.596, 16.076], [7.043, 9.047, 19.906], [9.26, 3.815, 18.124], [2.937, 4.966, 12.755], [9.726, 0.612, 14.679], [6.691, 2.277, 14.06]]}, "run_times": ["melt and quench of 2 cells with the learned potential PET-MAD, 64 runs (162 atoms): 2,483 to 5,645 s each on 4 vCPUs (AMD EPYC, Intel Xeon).", "r²SCAN relaxation, 117 runs (162 atoms): 129 to 1,489 s each on 16 vCPUs (AMD EPYC, Intel Xeon).", "HSE06 single point, 3 runs (162 atoms): 426 to 849 s each on 16 vCPUs (AMD EPYC, Intel Xeon)."]}